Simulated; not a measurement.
{"formula": "Sc3TeCl7", "space_group": "P3m1", "property": "refractive index and optical absorption", "method": {"name": "r²SCAN+rVV10 by independent particles, moved to HSE06's gap, without excitons, local fields, phonons or spin–orbit coupling", "program": "dft", "known_error": "In our tests on 54 crystals with direct gaps over 1.2 eV, it missed the refractive index measured below the gap by 3% on average, while Abbe numbers were about a quarter too high, and absorption near the edge was often only half the measured."}, "notes": ["Local fields would lower the index and the absorption most for light polarised perpendicular to its layers. In our tests on four layered semiconductors, that index less the one within the layers was 0.2 to 0.6 too high, so a large birefringence may be half the real one, and a small one many times too small or of the wrong sign. If p, d or f levels of Te form a band edge, spin–orbit coupling mixes them, which can brighten a weak or forbidden transition, though not one that parity forbids.", "The onsets share the error of HSE06's gap. In our tests on 150 semiconductors to which it gave 1 to 4 eV, HSE06 missed the measured gap by 0.3 eV on average, and was up to about 1 eV too narrow in ionic ones.", "The remaining notes are on the crystal's structure and ground state.", "The gap of a halide in r²SCAN+rVV10 is typically 25 to 35% too narrow, by our tests.", "With spin–orbit coupling a gap in r²SCAN+rVV10 is usually too narrow, so it needn't be nearer the real one than the gap without."], "caution": "Some of these results are doubtful; see the notes after them.", "values": {"refractive_index_at_long_wavelengths": 2.01, "electronic_permittivity": 4.05, "refractive_index_at_589_nm": 2.12, "refractive_index_at_589_nm_by_polarisation": {"across c": 2.15, "along c": 2.06}, "birefringence_at_long_wavelengths": 0.062, "birefringence_at_589_nm": 0.091, "abbe_number": 10, "onset_of_direct_absorption_at_1_per_μm_eV": 3.22, "onset_above_band_gap_eV": 0.02, "onset_of_direct_absorption_at_10_per_μm_eV": 3.29, "direct_absorption_at_589_nm_per_μm": 0, "efficiency_of_an_ideal_solar_cell_0.5_μm_thick_by_direct_absorption_percent": 2.7}, "structure": {"cell": {"a": 7.48, "c": 6.266}, "sites": [["Sc", "3d", 0.1641, 0.8359, 0], ["Te", "1a", 0, 0, 0.2919], ["Cl", "1b", "1/3", "2/3", 0.7613], ["Cl", "3d", 0.4903, 0.5097, 0.2095], ["Cl", "3d", 0.8406, 0.1594, 0.7814]], "relaxed_in": "r²SCAN+rVV10", "starting_structure": "a calculated one from the Alexandria database"}, "ground_state": {"method": "r²SCAN+rVV10", "program": "dft", "energy_above_hull_meV_per_atom": 39, "magnetic_order": "none"}, "notes_on_the_results": {"notes": ["Every transition is moved up by 0.76 eV, which makes the least direct gap 3.22 eV, as in HSE06. That is also its band gap, to within 0.02 eV.", "The transition across r²SCAN+rVV10's least direct gap, at A, is weak: its Kane energy 2|p|²/m is 0.62 eV, as a mean over polarisations (0.86 across c and 0.15 along c). Several states lie at each end, and the Kane energy is summed over those at one end. The first transition at that point whose mean Kane energy is 1 eV or more lies 2.12 eV higher. But absorption is strong just above that gap, so the transition across the least direct gap doesn't describe the edge.", "The polarisations' onsets lie close together: their spread, from where one reaches 1 per μm to where all do, is 0.03 eV.", "Up to 10 eV, the mean ε₂, smoothed by 0.1 eV, has peaks of 4.0 at 3.5 eV, 6.8 at 5.3 eV, 5.3 at 5.9 eV and 4.5 at 8.3 eV.", "Spin–orbit coupling, which is left out, narrows the least direct gap by 0.19 eV, and may move the onsets by as much."]}, "run_times": {"this_property": ["HSE06 single point with band energies (11 atoms, 36 k-points, bands at 3 k-points): 30 s on 16 vCPUs (Intel Xeon).", "r²SCAN+rVV10 single point with independent-particle optics (11 atoms, 80 k-points, 119 bands, k·p interpolation between the k-points): 56 s on 4 vCPUs (Intel Xeon).", "r²SCAN+rVV10 single point with independent-particle optics (11 atoms, 80 k-points, 1 k-point for the optics, 36 empty bands): 56 s on 4 vCPUs (Intel Xeon).", "Together these used 15 vCPU-minutes."]}}